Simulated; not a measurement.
{"series": "F atoms in place of O in amorphous In–Ga–Zn oxide (In:Ga:Zn = 2:2:1)", "what_changes": "the site, named by the metals about the O that was taken out", "about": "These values are gathered from the members' own records, and the series may have further members that aren't given here. A pair of members is compared in the methods that have both. The methods disagree on it if two put it in opposite orders, each by more than any stated margin, and it's otherwise too close to tell if one is within that margin. Signs are counted likewise. A percentage is null where the mean size is within the margin. Agreement between methods doesn't show that they're right.", "quantities": [{"quantity": "the formation energy at charge +1, in eV"}, {"quantity": "the level (+1/−1) from the conduction edge, in eV"}, {"quantity": "the barrier of the lowest hop found at charge +1 (F moves to another place), in eV", "methods_and_checks": ["Plane-wave PAW DFT in our DFT code, in periodic amorphous cells of about 72 metal atoms that a learned potential quenched and r²SCAN relaxed. r²SCAN found the structures, and the hybrids are single points there. DD-PBE0 has 1/ε∞ of exact exchange, and HISS is a double range-separated hybrid. Each site is an O that was chosen at random, apart from its cell's others. \"HSE06, relaxed\" is no single point, but has each structure converged again in HSE06. At each charge DFT relaxed starting structures about the site. Where a first round of those gave a form of the wanted sort, with an even number of electrons, a learned potential proposed more. The lowest form of that sort was taken, which needn't be the lowest in the cell. Where hops were searched, it then settled, step by step, into any lower minimum that it reaches with its charge kept, either over less than 0.2 eV or, if that minimum is no hop away, by a way no higher than its lowest hop. The film wasn't annealed about it. At +1 it's the ion F⁻ at the chosen O's site, or within 2.5 Å of it. At −1, r²SCAN searched for a form that traps two further electrons on metals, of which one lies within 4.2 Å of that site or of the ion. Where there is none, or the level (+1/−1) lies over the conduction edge, it's a shallow donor as far as this search shows, and any such trap is at most metastable. Its starts had the ion at or beside its site, so that form and level are for an ion that has had no time to diffuse away. Parting into a neutral vacancy and a distant ion is often lower, and is estimated apart, where both were calculated. That adds the vacancy's formation energy to that of the added ion that is its cell's lowest in r²SCAN, with no interaction or barrier. Charge 0 wasn't searched, since all three traps of one electron that we tested gave it to the band in a larger cell. A hop moves the defect by over 1.5 Å, or changes which anions are bonded to each other. It keeps its charge all the way, and in r²SCAN has a barrier back of at least 0.15 eV. Ways on which the charge leaves for a band weren't aimed at, and don't count. A move of under 2.5 Å counts only if the ion both loses a metal and gains one. Changing places with an O was hardly searched. A hop may only cross the void that it's in, and leaving that can take several times as much, so the lowest doesn't show how mobile it is. Its hops were aimed at places between the film's atoms. Most leave its own site vacant, though an O may move in. Those by way of a second vacancy, which may be far lower, weren't searched. A hop's barrier is r²SCAN's highest saddle over the start, with no zero-point energy or correction for images. Where it has several, those within 0.1 eV of that one were tested too, and some lower ones, as where its prefactor is large. Its rate adds the waiting time over any of them that lengthens the wait by a quarter or more in some method. An untested one may still be the slowest. A rate is along that one way, and counts no time in any minimum but the start. A hop's end may fall further. A single hop may be undone, so these aren't the activation energies of diffusion. A hop is a site's lowest of its sort in r²SCAN, even where the defect would sooner ionise. A site has no value where none of that sort was converged, and may have none where its search suggests a lower one, so those that have one needn't be typical. Nor has it one in a method in which the hop is shallow, with a filled level at its start or a counted saddle over the conduction edge or within 0.3 eV of it. Of a site's hops that end with the same sort of bonds among anions, only the lowest counts, and none does where a lower way was left unjoined. At 14 sites of seven such defects in two compositions, r²SCAN's search was repeated with about twice the starts and paths. Two, of F and Cl in an O's place, found lower starts and hadn't ended. Of the others' 14 lowest barriers, eight stayed within 0.05 eV, and six fell, by 3 to 23%, so a lower hop is often missed. Converged again in cells four times as large, in r²SCAN at the lower cutoff, 13 barriers moved by 0.06 eV (root mean square; 4% of their mean), and one of them by about 20%. Another, which moves 26 atoms, didn't converge there. At the same structures, 94 r²SCAN barriers, none of them O₂'s, differed in VASP by 0.05 eV (root mean square; 4% of their mean), and the oxide ion's by 9%. Against the RPA at the same structures, 131 barriers of F, Cl, N₂ and the oxide ion differed by 8% in r²SCAN, 4% in HSE06, 5% in DD-PBE0 and 14% in HISS (root mean squares, over their mean of 1.3 eV). These defects' prefactors weren't tested, and nor was the harmonic approximation. We know of no measured barrier or rate that is surely this defect's, so these values are unchecked."], "members": [{"member": "cell 1, site 134 (In3Zn)", "r²SCAN": 1.35, "HSE06": 1.48, "DD-PBE0": 1.53, "HISS": 1.73, "HSE06, relaxed": 1.49}, {"member": "cell 2, site 108 (In3)", "r²SCAN": 1.95, "HSE06": 1.99, "DD-PBE0": 2.02, "HISS": 2.15, "HSE06, relaxed": 1.98}, {"member": "cell 2, site 91 (In3)", "r²SCAN": 1.26, "HSE06": 1.41, "DD-PBE0": 1.43, "HISS": 1.64, "HSE06, relaxed": 1.41}, {"member": "cell 3, site 80 (InGa2)", "r²SCAN": 1.94, "HSE06": 1.8, "DD-PBE0": 1.8, "HISS": 1.8, "HSE06, relaxed": 1.79}, {"member": "cell 4, site 126 (In2Ga)", "note": "Its own metals are InGa.", "r²SCAN": 1.41, "HSE06": 1.47, "DD-PBE0": 1.52, "HISS": 1.66, "HSE06, relaxed": 1.48}, {"member": "cell 4, site 80 (In2Ga)", "r²SCAN": 2.06, "HSE06": 2.03, "DD-PBE0": 2.05, "HISS": 2.11, "HSE06, relaxed": 2.02}, {"member": "cell 5, site 118 (Ga2Zn)", "r²SCAN": 1.7, "HSE06": 1.82, "DD-PBE0": 1.85, "HISS": 1.99, "HSE06, relaxed": 1.79}, {"member": "cell 5, site 70 (In2Zn2)", "note": "Its own metals are InZn2. Its defect led to a lower form of the cell.", "r²SCAN": 1.3, "HSE06": 1.32, "DD-PBE0": 1.31, "HISS": 1.3, "HSE06, relaxed": 1.33}, {"member": "cell 6, site 159 (In3)", "note": "Its defect led to a lower form of the cell.", "r²SCAN": 1.58, "HSE06": 1.66, "DD-PBE0": 1.66, "HISS": 1.72, "HSE06, relaxed": 1.6}, {"member": "cell 6, site 84 (InGa2)", "r²SCAN": 1.27, "HSE06": 1.37, "DD-PBE0": 1.39, "HISS": 1.5, "HSE06, relaxed": 1.35}, {"member": "cell 7, site 144 (In4)", "note": "Its own metals are In3. It starts from a lower form than the first search's, into which it settled.", "HSE06": 1.35, "DD-PBE0": 1.35, "HISS": 1.39, "HSE06, relaxed": 1.33}, {"member": "cell 7, site 162 (InGa2)", "note": "Its own metals are InGa.", "r²SCAN": 2.91, "HSE06": 3.04, "DD-PBE0": 3.05, "HISS": 3.21, "HSE06, relaxed": 3.04}, {"member": "cell 8, site 164 (InGaZn)", "r²SCAN": 1.35, "HSE06": 1.41, "DD-PBE0": 1.43, "HISS": 1.56, "HSE06, relaxed": 1.42}, {"member": "cell 8, site 84 (In3Zn)", "note": "Its own metals are In3.", "r²SCAN": 1.11, "HSE06": 1.16, "DD-PBE0": 1.19, "HISS": 1.34, "HSE06, relaxed": 1.16}]}, {"quantity": "the formation energy at charge −1, in eV"}]}